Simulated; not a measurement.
{"formula": "TaWMo", "space_group": "Fmm2", "property": "optical response and colour of a metal", "method": {"name": "r²SCAN", "program": "dft", "known_error": "In our tests on 21 metals, its reflectance near 633 nm missed the measured one by 4 percentage points in the median, but by 19 to 28 in copper, TiN and AuAl₂, and in an earlier test by 38 in VN."}, "notes": ["The spectrum is that of independent particles, without local fields or spin–orbit coupling. The free electrons' damping isn't calculated, but taken as 0.1 eV. The transitions between bands are smeared by 0.1 eV, and their lifetimes, which would smooth peaks and dips, are left out.", "A reflectance is a flat surface's at normal incidence, and the colour is that of its mirror reflection in daylight. They and ε are means over polarisations. The film is free-standing and has that mean ε, and the sunlight is AM1.5G. The sphere is far smaller than the wavelength, and a value for a range is a mean over photon energy.", "The lowest plasmon is taken as the first energy at which ε₁ rises through zero with an ε₂ under 2, or under 5 if that zero is sharp. The strongest peak of energy loss can lie far higher. Over 8 eV ε₁ often grazes zero, so the plasmon can be many eV wide, and another zero could have counted. Its energy hasn't been tested against measurement."], "caution": "The crystal's structure or ground state is in some doubt; see the notes after the results.", "values": {"unscreened_plasma_energy_of_free_electrons_eV": 7.24, "least_unscreened_plasma_energy_over_polarisations_eV": 6.89, "polarisation_of_plasmon_and_onset": "none, as they are those of the mean ε", "lowest_plasmon_eV": 10.61, "interband_onset_eV": null, "reflectance_percent": {"450 nm": 56, "550 nm": 55, "633 nm": 60, "650 nm": 60}, "permittivity_at_633_nm": {"ε1": -3.6, "ε2": 24}, "interband_ε2": {"0.5 eV": 56, "0.75 eV": 38, "1 eV": 30, "1.25 eV": 31, "1.5 eV": 30, "2 eV": 23, "3 eV": 20, "5 eV": 20}, "plasmonic_quality_−ε1/ε2_at_633_nm": 0.15, "colour_CIELAB": {"L*": 80, "a*": 2, "b*": 0, "C*": 2}, "sunlight_absorbed_by_an_opaque_piece_percent": 35, "daylight_through_a_10_nm_film_percent": 19, "width_of_hyperbolic_range_eV": 0.0, "absorption_of_a_small_sphere_in_water_um2_per_um3": {"400 to 700 nm": 11, "700 to 1350 nm": 4.2}, "mean_interband_ε2_from_800_to_2500_nm": 35}, "structure": {"cell": {"a": 3.195, "b": 4.571, "c": 13.476}, "sites": [["Ta", "4a", 0, 0, 0], ["W", "4a", 0, 0, 0.3303], ["Mo", "4a", 0, 0, 0.6688]], "relaxed_in": "r²SCAN", "starting_structure": "a calculated one from the Materials Project"}, "ground_state": {"method": "r²SCAN", "program": "dft", "energy_above_hull_meV_per_atom": 83, "magnetic_order": "none"}, "notes_on_the_results": {"notes": ["The free electrons' plasma energy is 7.24 eV (7.5 along a, 7.4 along b and 6.9 along c). The mean ε₁ first rises through zero at 2.24 eV, but with an ε₂ of 22 that is too damped to count as a plasmon. The lowest zero that is sharp, or has little loss, is the plasmon at 10.61 eV.", "The mean ε₂ of the transitions between bands is already over 1 at 0.3 eV, the lowest energy that is looked at, so no onset is given. A clear window, in which it stays under 1 just above the plasmon, is looked for only where the plasmon lies under 5 eV.", "At 633 nm, depending on the polarisation, it reflects 60% along a, 57% along b and 61% along c, a contrast of 3 points by the unrounded values.", "The absorption of a small sphere of it in water has no strong, clear peak between 0.5 and 5 eV, but rises to 27 μm² per μm³ by 5 eV. The sphere's plasmon needs ε₁ near −3.5 and a small ε₂.", "From 3.86 eV to 5.17 eV, ε₁ is negative for one polarisation and positive for another, and that is the widest of several such stretches. But to count as hyperbolic it has to be larger in size than ε₂ in both, and no such range is 0.05 eV wide. Within that stretch it comes nearest at 4.40 eV, where ε is −1.2 + 17i along a, −0.95 + 16i along b and 5.0 + 19i along c.", "The remaining notes are on the crystal's structure and ground state.", "Another structure of this formula, one from Alexandria in space group I4mm, lies 76 meV per atom below the crystal."]}, "run_times": {"this_property": ["r²SCAN single point with independent-particle optics (3 atoms, 1,500 k-points, 53 bands, k·p interpolation between the k-points): 3.3 min on 4 vCPUs (Intel Xeon)."]}}